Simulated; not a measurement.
{"formula": "Y2Ir3Al9", "space_group": "C2/c", "property": "orbital make-up of the electronic states", "method": {"name": "r²SCAN, with Löwdin's projections of the states", "program": "our DFT code", "known_error": "In our tests on 61 crystals, our DFT code and VASP agreed within 0.05 eV on a centre and 1 point on a share nine times in ten, but another choice of orbitals often changes a share by 10 to 60% of itself, and typically moves a centre by 0.1 eV, or by 0.3 for an early metal's d and 0.7 for a metal's p."}, "notes": ["Our DFT code projects the states on free atoms' orbitals, made orthogonal by Löwdin's method, and our own script averages over energy, so counts and shares are approximate.", "A shell's centre is the mean energy of the middle 80% of its filled states, over all its element's atoms, and its marks are the means around their 10% and 90% points. Its count includes its share of the bonds, so a formally empty shell has one too.", "Energies are from the Fermi level, and states are counted down to −12 eV, or −17 for Y 4d and Al 3p. A shell may have gaps between its marks, so its centre is a mean and needn't be a level. Weight in a distant band can pull a mark far out, and the centre too.", "Densities of states are of both spins, and are converged to about 5%, except beside narrow peaks and in dips. Those at the Fermi level are averaged over about 0.1 eV, so beside a steep edge they take in its tail.", "The rest of the states lies in shells that aren't named, such as most elements' outer s, or in no orbital, as between the atoms. Most metals' empty p shells aren't projected on, so their neighbours' counts and shares take in part of that weight.", "The d shell of Y is wide enough to take in part of the neighbours' states, so its weight in the filled states and at the Fermi level can be too high.", "These states are calculated without spin–orbit coupling, which would split Ir 5d."], "values": {"filled_shells": {"Y 4d": {"electrons_per_atom": 2.4, "centre_eV": -2.39, "lower_mark_eV": -6.1, "upper_mark_eV": -0.4}, "Ir 5d": {"electrons_per_atom": 8.2, "centre_eV": -3.2, "lower_mark_eV": -5.1, "upper_mark_eV": -1.4}, "Al 3p": {"electrons_per_atom": 2.1, "centre_eV": -3.58, "lower_mark_eV": -7.7, "upper_mark_eV": -0.7}}, "states_at_the_fermi_level_per_eV_per_atom": 0.3, "mean_states_per_eV_per_atom_in_ranges_from_the_fermi_level": {"−1.5 to 0 eV": 0.5, "−0.3 to 0 eV": 0.36, "0 to 0.3 eV": 0.25, "0 to 1.5 eV": 0.12}, "shares_at_the_fermi_level_percent": {"Al 3p": 43, "Y 4d": 27, "Ir 5d": 19, "the rest": 11}, "states_at_the_fermi_level_per_eV_per_atom_of_its_element": {"Y 4d": 0.58, "Ir 5d": 0.27, "Al 3p": 0.2}}, "structure": {"cell": {"a": 13.074, "b": 7.508, "c": 10.407, "beta": 114.72}, "sites": [["Y", "8f", 0.1688, 0.0834, 0.2494], ["Ir", "4c", 0.25, 0.25, 0], ["Ir", "8f", 0.0859, 0.2422, 0.5004], ["Al", "4e", 0, 0.3712, 0.25], ["Al", "8f", 0.0591, 0.0844, 0.9265], ["Al", "8f", 0.1003, 0.416, 0.0528], ["Al", "8f", 0.1038, 0.3155, 0.7479], ["Al", "8f", 0.2253, 0.4171, 0.4294]], "relaxed_in": "r²SCAN", "starting_structure": "a calculated one from the Alexandria database"}, "ground_state": {"method": "r²SCAN", "program": "our DFT code", "energy_above_hull_meV_per_atom": 0, "magnetic_order": "none"}, "notes_on_the_results": {"notes": ["Within 1.5 eV of the Fermi level the density of states, per eV and atom and averaged over about 0.1 eV, is highest (0.62) at −1.25 eV. Within 1.5 eV of the Fermi level it is lowest (0.014) at +1.20 eV."]}, "run_times": {"this_property": ["Our DFT code, r²SCAN single point with density of states (28 atoms, 6×6×6 k-mesh, 11×11×11 k-mesh for the density of states): 5.2 min on 16 vCPUs (Intel Xeon)."]}}